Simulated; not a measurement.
{"formula": "Cs2AgAmCl6", "space_group": "Fm-3m", "property": "magnetic ground state among collinear orders", "method": {"name": "r²SCAN+rVV10", "program": "dft", "known_error": "On compounds of Ce, Yb and the actinides in our tests, it told rightly whether a magnet has a net moment or is an antiferromagnet in 29 of 41, and gave moments to 30 of 43 that have no magnetic order."}, "notes": ["The moments are spins alone, and a site's is that within a sphere whose radius is about 0.4 of its atom's shortest bond.", "The values with spin–orbit coupling rest on a further run, with no atom moved and the spins started along c. All the others leave it out.", "Nearly all the compounds of Am from which the hull is built are copies of like elements' compounds, so a missing competing phase is likelier than usual.", "A partly filled 5f shell has several states in r²SCAN, and a calculation can end in one that is up to 0.1 eV per atom above the lowest, with another gap and another ranking of the magnetic orders. In our tests against measurement, r²SCAN bound trivalent americium too weakly, by about 0.8 eV for each Am atom, and tetravalent by 0.4. So it can make americium divalent where it really isn't.", "The moments on americium are the spins alone, without the orbital moment. In trivalent americium, the usual kind, the orbital moment cancels the spin, so americium may really have no moment.", "r²SCAN puts the filled 5f levels of americium too high and the empty ones too low, so the real gap may be much wider than r²SCAN's, as it was by 1.5 to 2 eV in our tests of three dioxides."], "caution": "Some of these results are doubtful; see the notes after them.", "values": {"magnetic_order": "antiferromagnetic", "kind_of_order_is_decided_in_this_method": false, "net_moment_μB_per_formula_unit": 0.0, "site_moments_μB": {"Am": [5.74, -5.74]}, "with_spin_orbit": {"sizes_of_spin_moments_μB": {"Am": 5.54}}, "without_it_on_the_same_k_points": {"sizes_of_spin_moments_μB": {"Am": 5.74}}, "list_of_orders_from_another_structure_or_filling": [{"order": "the ground state's order (spins opposed in 1/3 of the Am–Am pairs at 7.56 Å)", "energy_meV_per_magnetic_atom": -0.7}, {"order": "parallel spins", "energy_meV_per_magnetic_atom": 0}, {"order": "spins opposed in all of the Am–Am pairs at 7.56 Å", "energy_meV_per_magnetic_atom": 0.5}]}, "structure": {"cell": {"a": 10.739}, "sites": [["Cs", "8c", 0.25, 0.25, 0.25], ["Ag", "4a", 0, 0, 0], ["Am", "4b", 0.5, 0.5, 0.5], ["Cl", "24e", 0.2498, 0, 0]], "relaxed_in": "r²SCAN+rVV10", "starting_structure": "a guess, made by putting other elements into another crystal's structure, with its cell estimated from like compounds, by learned potentials and a fit to DFT's volumes"}, "ground_state": {"method": "r²SCAN+rVV10", "program": "dft", "energy_above_hull_meV_per_atom": 2}, "notes_on_the_results": {"notes": ["By their coarse meshes of k-points, the list's energies can be several meV off.", "The runs in the list of orders had another structure, spin state or filling of the orbitals than the ground state, so their energies don't measure the coupling of its spins.", "The magnetic order is undecided, since the lowest states are too close to rank with confidence. One of them has a net moment of 6.0 μB per formula unit, and the values are for another. Spins are opposed in half of the Am–Am pairs at 7.59 Å and in all at 10.74 Å. The spins form alternating (111) layers, 6.2 Å apart. With its spins parallel, the net moment is 6.00 μB per formula unit, which counts the spin outside the spheres too. The spins lie 7.6 Å or more apart and hardly couple, so they would be paramagnetic at all but the lowest temperatures.", "This is the lowest state found from ten collinear starts. The list's distances and energies, per Am, are from rougher runs with fewer k-points, on one structure close to the final one. With the two compared states relaxed and with the full k-points, this state lies 0.7 meV per Am below parallel spins. In the rougher runs, an opposed order at +0.5 meV per Am has a gap in r²SCAN+rVV10 that is 0.22 eV wider than parallel spins'.", "Parallel spins gain 136 meV per Am on leaving the crystal's symmetry, under which the electrons share a degenerate level's orbitals equally. That comes from filling some of those orbitals rather than others, together with the distortion, and mostly from the filling if the atoms hardly move. The comparison of the orders allows for it.", "Spin–orbit coupling, which the search of orders leaves out, splits an f shell's levels by itself, so the real crystal may gain nothing by distorting.", "A distortion to a lower symmetry strains the crystal by up to 1.0% and shifts atoms by up to 0.03 Å, which is averaged out in the structure that is given."]}}